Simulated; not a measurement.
{"formula": "Li2ZrSnSe4", "space_group": "P2/m", "property": "Bader charges", "method": {"name": "r²SCAN, with Bader's analysis of the density", "program": "our DFT code", "known_error": "In our tests on over 100 crystals, our DFT code's and VASP's mean charges of an element differed by 0.01 e in the median, and by about 0.3 e at most, in perchlorates, where our DFT code's match a calculation with all the electrons."}, "notes": ["Sites are numbered by element in the order of the structure's list, and are given only where an element's atoms differ by 0.05 e or more.", "A Bader charge is not an oxidation state: in a salt it's usually smaller, and in an alloy it also counts how the atoms share the space.", "Our own script averages the atoms' charges, and gives any maximum of the density on a bond between two like atoms of a non-metal or metalloid to those atoms.", "Electrons between the atoms, as in an electride, count as an atom's unless the density has a maximum there.", "The values leave out spin–orbit coupling."], "structure": {"cell": {"a": 6.781, "b": 3.948, "c": 7.136, "beta": 109.93}, "sites": [["Li", "1a", 0, 0, 0], ["Li", "1f", 0, 0.5, 0.5], ["Zr", "1e", 0.5, 0.5, 0], ["Sn", "1g", 0.5, 0, 0.5], ["Se", "2m", 0.2566, 0, 0.7641], ["Se", "2n", 0.2502, 0.5, 0.2226]], "relaxed_in": "r²SCAN", "starting_structure": "a calculated one from the Alexandria database"}, "values": {"mean_charges_e": {"Li": 0.91, "Zr": 2.01, "Sn": 1.01, "Se": -1.21}, "charges_of_unlike_sites_e": {"Se1": -1.24, "Se2": -1.18}, "mean_basin_volumes_Å3": {"Li": 4.1, "Zr": 14.1, "Sn": 21.1, "Se": 34.0}}, "ground_state": {"method": "r²SCAN", "program": "our DFT code", "energy_above_hull_meV_per_atom": 55, "magnetic_order": "none"}, "repeats": [{"of": "Bader's analysis", "report": ["The program critic2 divided VASP's r²SCAN density of our DFT code's structure among the atoms by Bader's method.", "Bader charges, in e, as each element's mean: Li +0.91, Zr +1.99, Sn +1.02 and Se −1.21.", "Where an element's atoms differ, their charges by site are: Se1 −1.24 and Se2 −1.18."]}], "run_times": {"this_property": ["Our DFT code, r²SCAN single point with Bader charges (8 atoms, 490 k-points): 21 s on 16 vCPUs (Intel Xeon)."]}}